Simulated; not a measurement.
{"formula": "ZnRe2O8", "space_group": "P-3m1", "property": "effective masses", "method": {"name": "r²SCAN+rVV10 without spin–orbit coupling or phonons, as the bare bands' conductivity masses, averaged over each edge's carriers at 300 K", "program": "The DFT code and BoltzTraP2 26.3.1"}, "notes": ["A carrier's mass is the harmonic mean over directions.", "The distance to the next band is the least at one k-point, among the states within 0.1 eV of the edge.", "Spin–orbit coupling on its heavy atoms can change the masses markedly.", "Coordinates of k are in the reciprocal axes of the conventional cell.", "The remaining notes are on the crystal's structure and ground state.", "The gap in r²SCAN+rVV10 is typically 20 to 30% too narrow, by our tests."], "caution": "Some of these results are doubtful; see the notes after them.", "values": {"electron_mass_mₑ": 4.2, "electron_masses_by_direction_mₑ": {"in the ab plane": 4.3, "along c": 4.0}, "electron_density_of_states_mass_mₑ": 11, "effective_density_of_conduction_states_at_300_K_per_cm3": 8.8e+20, "conduction_bottom_at": "near k = (0.42, 0, 0.43)", "distance_to_the_next_conduction_band_eV": 0.0, "hole_mass_mₑ": 3.2, "hole_masses_by_direction_mₑ": {"in the ab plane": 3.0, "along c": 3.6}, "hole_density_of_states_mass_mₑ": 7.5, "effective_density_of_valence_states_at_300_K_per_cm3": 5.1e+20, "valence_top_at": "Γ", "distance_to_the_next_valence_band_eV": 0.0}, "structure": {"cell": {"a": 5.714, "c": 6.002}, "sites": [["Zn", "1a", 0, 0, 0], ["Re", "2d", "1/3", "2/3", 0.2905], ["O", "2d", "1/3", "2/3", 0.5757], ["O", "6i", 0.1682, 0.8318, 0.1962]], "relaxed_in": "r²SCAN+rVV10", "starting_structure": "a calculated one from the Alexandria database"}, "ground_state": {"method": "r²SCAN+rVV10", "program": "dft", "energy_above_hull_meV_per_atom": 0, "magnetic_order": "none"}, "notes_on_the_results": {"notes": ["Two bands meet at the valence top, to within 5 meV."], "on_the_method": {"known_error": "We have no test on bands as narrow as its electrons' and holes', whose masses depend strongly on the functional, and whose real carriers often hop as small polarons."}}, "run_times": {"this_property": ["r²SCAN+rVV10 single point with band energies, 2 runs (11 atoms, 4×4×4 k-mesh): 6 s (bands at 1 k-point) and 9 s (bands at 55 k-points) on 4 vCPUs (Intel Xeon).", "r²SCAN+rVV10 single point with band energies, 4 runs (11 atoms, 4×4×4 k-mesh): from 6 s (bands at 320 k-points) to 12 s (bands at 84 k-points) on 16 vCPUs (Intel Xeon), summing to 35 s.", "BoltzTraP2, band interpolation and Boltzmann transport (11 atoms, 9 bands, 386 irreducible k-points): 16 s on 4 vCPUs (Intel Xeon).", "Together these used 11 vCPU-minutes."]}}